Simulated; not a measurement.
{"formula": "Ca2AgGa3", "space_group": "Fmmm", "property": "optical response and colour of a metal", "method": {"name": "r²SCAN", "program": "dft", "known_error": "In our tests on 21 metals, its reflectance near 633 nm missed the measured one by 4 percentage points in the median, but by 19 to 28 in copper, TiN and AuAl₂, and in an earlier test by 38 in VN."}, "notes": ["The spectrum is that of independent particles, without local fields or spin–orbit coupling. The free electrons' damping isn't calculated, but taken as 0.1 eV. The transitions between bands are smeared by 0.1 eV, and their lifetimes, which would smooth peaks and dips, are left out.", "A reflectance is a flat surface's at normal incidence, and the colour is that of its mirror reflection in daylight. They and ε are means over polarisations. The film is free-standing and has that mean ε, and the sunlight is AM1.5G. The sphere is far smaller than the wavelength, and a value for a range is a mean over photon energy. The dip is the lowest clear local minimum from 390 to 750 nm, and its place is only rough.", "The lowest plasmon is taken as the first energy at which ε₁ rises through zero with an ε₂ under 2, or under 5 if that zero is sharp. The strongest peak of energy loss can lie far higher. Over 8 eV ε₁ often grazes zero, so the plasmon can be many eV wide, and another zero could have counted. Its energy hasn't been tested against measurement."], "caution": "The crystal's structure or ground state is in some doubt; see the notes after the results.", "structure": {"cell": {"a": 7.422, "b": 9.029, "c": 15.663}, "sites": [["Ca", "8f", 0.25, 0.25, 0.25], ["Ca", "8g", 0.2438, 0, 0], ["Ag", "8i", 0, 0, 0.1676], ["Ga", "8i", 0, 0, 0.336], ["Ga", "16m", 0, 0.2462, 0.4175]], "relaxed_in": "r²SCAN", "starting_structure": "a calculated one from the Alexandria database"}, "values": {"unscreened_plasma_energy_of_free_electrons_eV": 4.64, "least_unscreened_plasma_energy_over_polarisations_eV": 4.03, "polarisation_of_plasmon_and_onset": "along a", "lowest_plasmon_eV": 12.24, "interband_onset_eV": null, "reflectance_percent": {"450 nm": 45, "550 nm": 57, "633 nm": 64, "650 nm": 64}, "permittivity_at_633_nm": {"ε1": -4.6, "ε2": 17}, "dip_in_reflectance": {"wavelength_nm": 430, "reflectance_percent": 44}, "interband_ε2": {"0.5 eV": 42, "0.75 eV": 31, "1 eV": 21, "1.25 eV": 18, "1.5 eV": 19, "2 eV": 17, "3 eV": 9.2, "5 eV": 5.2}, "plasmonic_quality_−ε1/ε2_at_633_nm": 0.27, "colour_CIELAB": {"L*": 80, "a*": 1, "b*": 11, "C*": 11}, "sunlight_absorbed_by_an_opaque_piece_percent": 38, "daylight_through_a_10_nm_film_percent": 31, "width_of_hyperbolic_range_eV": 0.0, "absorption_of_a_small_sphere_in_water_um2_per_um3": {"400 to 700 nm": 25, "700 to 1350 nm": 4.9}, "mean_interband_ε2_from_800_to_2500_nm": 25}, "ground_state": {"method": "r²SCAN", "program": "dft", "energy_above_hull_meV_per_atom": 29, "magnetic_order": "none"}, "notes_on_the_results": {"notes": ["The free electrons' plasma energy is 4.64 eV (5.6 along a, 4.1 along b and 4.0 along c). The plasmon is given for light polarised along a, where the crystal conducts best. That polarisation's ε₁ first rises through zero at 2.69 eV, but with an ε₂ of 6.4 that is too damped to count as a plasmon. The lowest zero that is sharp, or has little loss, is the plasmon at 12.24 eV.", "For light polarised along a, the ε₂ of the transitions between bands is already over 1 at 0.3 eV, the lowest energy that is looked at, so no onset is given. A clear window, in which it stays under 1 just above the plasmon, is looked for only where the plasmon lies under 5 eV.", "At 633 nm, by axis, ε is −7.4 + 4.1i along a, −3.2 + 23i along b and −3.3 + 25i along c. Depending on the polarisation, it reflects 73% along a, 58% along b and 60% along c, a contrast of 15 points.", "The absorption of a small sphere of it in water has no strong, clear peak between 0.5 and 5 eV, but rises to 77 μm² per μm³ by 5 eV. The sphere's plasmon needs ε₁ near −3.5 and a small ε₂.", "From 4.72 eV to 5.78 eV, ε₁ is negative for one polarisation and positive for another, and that is the widest of several such stretches. But to count as hyperbolic it has to be larger in size than ε₂ in both, and no such range is 0.05 eV wide. Within that stretch it comes nearest at 5.12 eV, where ε is 1.1 + 3.7i along a, −3.9 + 5.8i along b and −4.3 + 5.1i along c.", "The remaining notes are on the crystal's structure and ground state.", "Another structure of this formula, one from Alexandria in space group Cm, lies 19 meV per atom below the crystal."]}, "run_times": {"this_property": ["r²SCAN single point with independent-particle optics (12 atoms, 256 k-points, 175 bands, k·p interpolation between the k-points): 3.2 min on 4 vCPUs (Intel Xeon)."]}}